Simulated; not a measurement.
{"formula": "Cd2FeI6", "space_group": "C2/m", "property": "magnetic ground state among collinear orders", "method": {"name": "r²SCAN+U+rVV10 (U = 2.5 eV on Fe)", "program": "dft", "known_error": "On oxides and halides with a U in our tests, it told rightly whether a magnet has a net moment or is an antiferromagnet in 158 of 184, missed measured ordered moments by 0.3 μB on average, and gave an order to 10 of 11 that really have none. Its competing phases and elements may have used any of our builds. Put on one zero, their energies agreed within 0.13 meV per atom in nine of ten, but about one magnetic run in fifty ended in another state."}, "notes": ["The moments are spins alone, and a site's is that within a sphere whose radius is about 0.4 of its atom's shortest bond.", "The values with spin–orbit coupling rest on a further run, with no atom moved and the spins started along c. All the others leave it out.", "In our tests on five chlorides and bromides, the gap in r²SCAN with a U was up to 1.5 eV too narrow.", "With spin–orbit coupling a gap in r²SCAN+U+rVV10 is usually too narrow, so it needn't be nearer the real one than the gap without.", "With a U, an order of the d orbitals can distort a crystal far more than it really does."], "caution": "Some of these results are doubtful; see the notes after them.", "values": {"magnetic_order": "antiferromagnetic", "kind_of_order_is_decided_in_this_method": true, "net_moment_μB_per_formula_unit": 0.0, "site_moments_μB": {"Fe": [3.67, -3.67]}, "with_spin_orbit": {"sizes_of_spin_moments_μB": {"Fe": 3.66}}, "without_it_on_the_same_k_points": {"sizes_of_spin_moments_μB": {"Fe": 3.67}}, "list_of_orders": [{"order": "the ground state's order (spins opposed in all of the Fe–Fe pairs at 6.87 Å and none at 7.25 Å)", "energy_meV_per_magnetic_atom": -1.1}, {"order": "spins opposed in none of the Fe–Fe pairs at 6.87 Å and half at 7.25 Å", "energy_meV_per_magnetic_atom": -0.9}, {"order": "spins opposed in all of the Fe–Fe pairs at 6.87 Å and half at 7.25 Å", "energy_meV_per_magnetic_atom": -0.7}, {"order": "spins opposed in none of the Fe–Fe pairs at 6.87 Å and all at 7.25 Å", "energy_meV_per_magnetic_atom": -0.6}, {"order": "parallel spins", "energy_meV_per_magnetic_atom": 0}]}, "structure": {"cell": {"a": 7.279, "b": 12.533, "c": 6.866, "beta": 90.03}, "sites": [["Cd", "4g", 0, 0.3337, 0], ["Fe", "2a", 0, 0, 0], ["I", "4i", 0.3221, 0, 0.7546], ["I", "8j", 0.1609, 0.1604, 0.2454]], "relaxed_in": "r²SCAN+U+rVV10 (U = 2.5 eV on Fe)", "starting_structure": "a calculated one, made by putting other elements into a structure from the Materials Project or the Crystallography Open Database and relaxing it with the learned potential PET-OMat"}, "ground_state": {"method": "r²SCAN+U+rVV10", "program": "dft", "energy_above_hull_meV_per_atom": 4}, "notes_on_the_results": {"notes": ["By their coarse meshes of k-points, the list's energies can be several meV off.", "The crystal's structure is within 0.1 Å of space group P-31m.", "The crystal's relaxation began in space group P-31m with 9 atoms in the primitive cell, and didn't keep that symmetry.", "Spins are opposed in all of the Fe–Fe pairs at 6.87 Å and in none at 7.25 Å. The spins form alternating (001) layers, 6.9 Å apart. With its spins parallel, the net moment is 4.00 μB per formula unit, which counts the spin outside the spheres too.", "This is the lowest state found from 11 collinear starts. The list's distances and energies, per Fe, are from rougher runs with fewer k-points, on the structure relaxed from parallel spins. With the full k-points, and relaxed only where that promised a gain, this state lies 1.1 meV per Fe below parallel spins. Relaxing this order promised next to no gain, so its structure is the one to which the parallel start relaxed. The list leaves out further states, from −0.2 up.", "The electrons with a U may settle in several states, and this is the lowest that a search found in this cell. The orbitals with a U have less symmetry than the starting structure, and the atoms were free to follow. A run that starts from free atoms' orbitals, with high parallel spins, ends instead in a metal. That lies 82 meV per atom above the lowest state that a search of the orbitals finds, with both on a starting guess that a learned potential had relaxed and DFT hadn't.", "The ground state's band edges weren't searched for again with spin–orbit coupling, so its gap with that may be too wide."]}}